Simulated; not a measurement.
{"material": "amorphous ZrO₂", "defect": "Au in place of Zr", "method": "These results are calculated by density functional theory, in the hybrid HSE06 unless a key names another functional. The film is modelled by 6 periodic cells, with no surface, which were chosen from 12 for a low energy and a wide gap. First the learned potential PET-MAD-S 1.6 quenched them from the melt at about 70 K/ps, with springs to keep hot anions from pairing. r²SCAN then aged each by keeping whichever of over 100 local disturbances lowered it, and r²SCAN+rVV10 relaxed it to zero stress. Plain r²SCAN then relaxed its atoms once more. Each site is a random Zr atom of a cell. The film only relaxes about the defect, and isn't melted or annealed with it, so an impurity that was there during growth may be bonded otherwise. Our plane-wave PAW DFT code relaxed each charge at fixed volume and spin, first in r²SCAN (500 eV) from distorted starts and from the neighbouring charges' structures, and then in HSE06 (450 eV) from the best of those, at Γ. Spin–orbit coupling and zero-point motion are left out. Charged cells have Kumagai and Oba's correction, and vertical levels that of Gake et al., both in our own code, with the film's dielectric constants from perturbation theory in r²SCAN, at Γ in one to three of its cells.", "known_error": "In our tests, mostly on vacancies, H and main-group guests in oxides and nitrides, a site's thermodynamic level in HSE06 moved by 0.05 eV in VASP at the same structures (root mean square), by 0.2 in a cell four times as large, and by 0.2 with 60% more starts, which moved a mean of six sites by 0.1. Most hardly moved, and a few by 1 eV or more. Those starts moved HSE06's vertical levels by 0.4 eV, and formation energies in both HSE06 and r²SCAN by 0.2, apart from two sites in Si₃N₄. Where we compared them, HSE06's gaps of such cells lay from about 1.5 eV under measured ones (SiO₂ and AlN) to about 1 over (Nb₂O₅), so whether a level near an edge is in a real film's gap isn't settled.", "check_against_measurements": "In HSE06, eleven vertical levels in amorphous oxides were 0.9 eV from measured absorption, photoemission and detrapping energies (root mean square), which misses our bar of 0.6, though an absorption also has the attraction that these leave out. The error in a change was 1.2 eV, against 2.1 for predicting none. HSE06's thermodynamic levels in two silicate glasses failed against redox potentials in melts: under 80% of pairs were in order, and changes were worse than predicting none. A melt compensates each charge and these cells don't, and the errors follow the defect's charge, by about 1 eV for each unit.", "definitions": "A level is the Fermi level at which two relaxed charges are equal in energy, whatever barrier lies between them. A vertical level keeps the atoms of its first charge, and has no attraction between electron and hole. Each method's edges are its own highest filled and lowest empty levels of the same cell with nothing added. They can be tail states, and they and the film's own traps can lie on the miscoordinated atoms that a fast quench leaves. U is the level at which a charge gains an electron less that at which it loses one. It is given only at sites where every carrier is on or beside the defect, and the spin on the Au changes in both steps with no bond between anions made or broken, so its mean needn't be the difference of the mean levels. A carrier counts as spread if under about half of it lies in a sphere of 15 atoms' volume. So small a cell can't hold a shallow, hydrogen-like state. A state with no unpaired electron is spin-restricted. Each method has its own state of each charge, which is the lowest that it found, except that one with a spread carrier has to be 0.7 eV lower to count, and one with a carrier trapped elsewhere 0.5 eV. Charges that weren't tried can be lower, as the film itself can trap further carriers. A bond is any contact within 0.45 Å of the covalent radii's sum that no third atom bridges at over 80°. Formation energies have the Fermi level at the method's own valence edge, and exchange atoms with fcc Au and ω-Zr. They leave out what the glass itself gained, where undoing the defect shows a gain. If the Au held all the change, its formal valence would be the charge plus 4.", "charges_tried": ["0", "−1", "−2", "−3"], "sites": 6, "levels": [{"charges": "0/−1", "above_valence_edge_in_hse06_ev": {"mean": 1.03, "standard_deviation": 0.3, "sites": 6}, "below_conduction_edge_in_hse06_ev": {"mean": 4.18, "standard_deviation": 0.32, "sites": 6}, "above_valence_edge_by_site_in_hse06_ev": [1.41, 1.17, 0.69, 1.19, 0.66, 1.04], "above_valence_edge_in_r2scan_ev": {"mean": 0.57, "standard_deviation": 0.24, "sites": 6}, "notes_on_hse06": ["At 2 of the 6 sites the spin changes on the atoms beside the Au, and hardly on the Au itself."]}, {"charges": "−1/−2", "above_valence_edge_in_hse06_ev": {"mean": 2.99, "standard_deviation": 0.2, "sites": 6}, "below_conduction_edge_in_hse06_ev": {"mean": 2.21, "standard_deviation": 0.13, "sites": 6}, "above_valence_edge_by_site_in_hse06_ev": [3.02, 3.22, 2.85, 2.76, 2.89, 3.23], "above_valence_edge_in_r2scan_ev": {"mean": 2.25, "standard_deviation": 0.18, "sites": 6}}, {"charges": "−2/−3", "above_valence_edge_in_hse06_ev": {"mean": 2.53, "standard_deviation": 0.43, "sites": 6}, "below_conduction_edge_in_hse06_ev": {"mean": 2.68, "standard_deviation": 0.33, "sites": 6}, "above_valence_edge_by_site_in_hse06_ev": [2.94, 2.89, 2.1, 2.02, 2.33, 2.89], "above_valence_edge_in_r2scan_ev": {"mean": 1.78, "standard_deviation": 0.43, "sites": 6}}, {"charges": "−1/−3", "above_valence_edge_in_hse06_ev": {"mean": 2.76, "standard_deviation": 0.31, "sites": 6}, "below_conduction_edge_in_hse06_ev": {"mean": 2.45, "standard_deviation": 0.21, "sites": 6}, "above_valence_edge_by_site_in_hse06_ev": [2.98, 3.05, 2.47, 2.39, 2.61, 3.06], "above_valence_edge_in_r2scan_ev": {"mean": 2.02, "standard_deviation": 0.3, "sites": 6}}], "vertical_levels": [{"from_charge": "0", "to_charge": "−1", "above_valence_edge_in_hse06_ev": {"mean": 2.42, "standard_deviation": 0.42, "sites": 6}, "below_conduction_edge_in_hse06_ev": {"mean": 2.79, "standard_deviation": 0.42, "sites": 6}, "above_valence_edge_by_site_in_hse06_ev": [2.77, 2.17, 2.29, 2.27, 1.94, 3.06]}, {"from_charge": "−1", "to_charge": "0", "above_valence_edge_in_hse06_ev": {"mean": 0.26, "standard_deviation": 0.03, "sites": 3}, "below_conduction_edge_in_hse06_ev": {"mean": 4.95, "standard_deviation": 0.21, "sites": 3}, "above_valence_edge_by_site_in_hse06_ev": [0.29, 0.22, null, 0.27, null, null], "notes_on_hse06": ["At 3 of the 6 sites there is no value, as a carrier lay away from the defect, the orbital nearest the gap wasn't the defect's, the changed state wasn't found on it, or a calculation failed. The mean leaves such sites out."]}, {"from_charge": "−1", "to_charge": "−2", "above_valence_edge_in_hse06_ev": {"mean": 4.45, "standard_deviation": 0.2, "sites": 6}, "below_conduction_edge_in_hse06_ev": {"mean": 0.76, "standard_deviation": 0.15, "sites": 6}, "above_valence_edge_by_site_in_hse06_ev": [4.38, 4.78, 4.22, 4.33, 4.41, 4.6]}, {"from_charge": "−2", "to_charge": "−1", "above_valence_edge_in_hse06_ev": {"mean": 1.47, "standard_deviation": 0.38, "sites": 6}, "below_conduction_edge_in_hse06_ev": {"mean": 3.73, "standard_deviation": 0.37, "sites": 6}, "above_valence_edge_by_site_in_hse06_ev": [1.68, 1.78, 1.5, 1.31, 0.79, 1.78]}, {"from_charge": "−2", "to_charge": "−3", "above_valence_edge_in_hse06_ev": {"mean": 4.34, "standard_deviation": 0.45, "sites": 6}, "below_conduction_edge_in_hse06_ev": {"mean": 0.87, "standard_deviation": 0.44, "sites": 6}, "above_valence_edge_by_site_in_hse06_ev": [4.56, 4.71, 4.5, 4.11, 3.53, 4.65]}, {"from_charge": "−3", "to_charge": "−2", "above_valence_edge_in_hse06_ev": {"mean": 1.16, "standard_deviation": 0.37, "sites": 6}, "below_conduction_edge_in_hse06_ev": {"mean": 4.05, "standard_deviation": 0.28, "sites": 6}, "above_valence_edge_by_site_in_hse06_ev": [1.49, 1.57, 1.05, 0.69, 1.36, 0.79]}], "u_by_charge_in_hse06_ev": {"−1": {"mean": 1.88, "standard_deviation": 0.34, "sites": 4}, "−2": {"mean": -0.47, "standard_deviation": 0.26, "sites": 6}}, "states_in_hse06": [{"charge": "0", "sites_by_where_its_carriers_lie": {"on or beside the defect": 6}, "sites_where_it_is_the_lowest_of_the_charges_tried_somewhere_in_the_gap": 6, "sites_by_unpaired_electrons": {"1": 6}, "sites_by_element_with_most_spin": {"O": 4, "Au": 2}, "spin_on_the_added_Au_where_the_state_has_unpaired_electrons": {"mean": 0.29, "standard_deviation": 0.15, "sites": 6}, "bonds_of_the_added_Au": {"O": {"mean_number": 5.2, "mean_length_angstrom": 2.05}}, "formation_energy_in_r2scan_ev": {"mean": 12.49, "standard_deviation": 0.44, "sites": 6}}, {"charge": "−1", "sites_by_where_its_carriers_lie": {"on or beside the defect": 6}, "sites_where_it_is_the_lowest_of_the_charges_tried_somewhere_in_the_gap": 6, "sites_by_unpaired_electrons": {"0": 6}, "bonds_of_the_added_Au": {"O": {"mean_number": 4.2, "mean_length_angstrom": 2.01}}, "formation_energy_in_r2scan_ev": {"mean": 13.06, "standard_deviation": 0.44, "sites": 6}}, {"charge": "−2", "sites_by_where_its_carriers_lie": {"on or beside the defect": 6}, "sites_where_it_is_the_lowest_of_the_charges_tried_somewhere_in_the_gap": 0, "sites_by_unpaired_electrons": {"1": 6}, "sites_by_element_with_most_spin": {"Au": 6}, "spin_on_the_added_Au_where_the_state_has_unpaired_electrons": {"mean": 0.54, "standard_deviation": 0.01, "sites": 6}, "bonds_of_the_added_Au": {"O": {"mean_number": 4.0, "mean_length_angstrom": 2.15}}, "formation_energy_in_r2scan_ev": {"mean": 15.31, "standard_deviation": 0.47, "sites": 6}}, {"charge": "−3", "sites_by_where_its_carriers_lie": {"on or beside the defect": 6}, "sites_where_it_is_the_lowest_of_the_charges_tried_somewhere_in_the_gap": 6, "sites_by_unpaired_electrons": {"0": 6}, "bonds_of_the_added_Au": {"O": {"mean_number": 2.2, "mean_length_angstrom": 2.05}, "Zr": {"mean_number": 0.2, "mean_length_angstrom": 3.15}}, "formation_energy_in_r2scan_ev": {"mean": 17.09, "standard_deviation": 0.67, "sites": 6}}], "film": {"cells": 6, "atoms_in_a_cell": {"O": 72, "Zr": 36}, "atoms_of_all_its_cells_by_number_of_bonds_in_r2scan": {"O": {"2": 12, "3": 262, "4": 156, "5": 2}, "Zr": {"5": 6, "6": 79, "7": 109, "8": 21, "9": 1}}, "density_in_r2scan_rvv10_g_per_cm3": 5.51, "static_dielectric_constant_in_r2scan": 21.55, "electronic_dielectric_constant_in_r2scan": 4.72, "gap_in_hse06_ev": 5.21, "gap_in_r2scan_ev": 4.05, "cells_found_to_trap_one_hole_stably_with_nothing_added_in_hse06": "6 of 6", "level_of_that_hole_above_valence_edge_in_hse06_ev": {"mean": 0.97, "standard_deviation": 0.06, "sites": 6}, "cells_found_to_trap_one_electron_stably_with_nothing_added_in_hse06": "6 of 6", "level_of_that_electron_above_valence_edge_in_hse06_ev": {"mean": 4.61, "standard_deviation": 0.12, "sites": 6}}, "run_times": ["a batch of r²SCAN relaxations in our DFT code, 109 runs (108 atoms): 10 to 587 s each on 16 vCPUs (AMD EPYC, Intel Xeon).", "a batch of HSE06 relaxations in our DFT code, 36 runs (108 atoms): 40 to 2,369 s each on 16 vCPUs (AMD EPYC).", "a batch of HSE06 single points in our DFT code, 6 runs (108 atoms): 279 to 372 s each on 16 vCPUs (AMD EPYC)."]}